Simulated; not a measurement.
{"formula": "MgZn4Co6O16", "space_group": "Cm", "property": "relaxed structure and formation energy", "method": {"name": "r²SCAN+U (U = 2.3 eV on Co)", "program": "dft", "known_error": "On oxides and halides with a U in our tests, it missed measured formation enthalpies by 0.03 eV per atom and volumes by 1% on average. Its competing phases and elements may have used any of our builds. Put on one zero, their energies agreed within 0.13 meV per atom in nine of ten, but about one magnetic run in fifty ended in another state."}, "notes": ["A learned potential took the relaxation's first steps, and DFT finished it. No distortion of lower symmetry was looked for, except any that an order of spins or orbitals brings, so the crystal may be unstable against one.", "The hull is built from a list of measured and predicted phases of these elements, in the same method. Most of those were relaxed by a learned potential and then loosely by DFT, which in a few left the potential's cell as it was.", "The energies of the metals with a U, and of O₂, F₂ and Cl₂, each have a shift that is fitted to measured formation enthalpies.", "A label such as Zn1 counts that element's sites, in the structure's order.", "The formation energy is relative to hcp Mg, hcp Zn, Co's fitted energy and O₂'s fitted energy.", "In our tests on oxides, the gap in r²SCAN with a U missed measured ones by 0.5 eV on average, and was about as often too wide as too narrow.", "r²SCAN+U can choose the wrong magnetic order, or give one to a crystal that really has none."], "caution": "Some of these results are doubtful; see the notes after them.", "values": {"formation_energy_eV_per_atom": -1.339, "energy_above_hull_meV_per_atom": 132, "band_gap_eV": 0.6, "gap_is_direct": false, "least_direct_gap_eV": 0.7, "density_g_per_cm3": 5.56, "volume_Å3_per_atom": 9.9, "magnetic_order": "ferromagnetic", "kind_of_order_is_decided_in_this_method": false, "net_moment_μB_per_formula_unit": 4.0, "dimensions_of_bonding": 3, "is_polar": true, "nearest_neighbours_Å": {"Zn–O": 1.81, "Co–O": 1.82, "Mg–O": 1.98}, "neighbours": {"Mg": "6 O at 1.98 to 2.11 Å [MgO₆ octahedron, angles 70 to 105°]", "Zn1": "6 O (1 at 2.08, 3 at 2.09 and 2 at 2.14 Å) [ZnO₆ octahedron, angles 75 to 98°]", "Zn2": "4 O (1 at 1.91 and 3 at 1.97 Å) [ZnO₄ tetrahedron, angles 107 to 122°]", "Zn3": "3 O (2 at 1.81 and 1 at 1.88 Å) [ZnO₃ trigonal plane]", "Zn4": "4 O (1 at 1.91, 2 at 1.92 and 1 at 1.93 Å) [ZnO₄ tetrahedron]", "Co1, Co2 and Co4": "6 O at 1.82 to 1.94 Å [CoO₆ octahedron, angles 79 to 102°]", "Co3": "6 O at 1.89 to 1.94 Å [CoO₆ octahedron, angles 81 to 101°]", "O1, O11 and O12": "2 Co at 1.90 to 1.93 Å, 1 Zn at 1.81 to 1.97 Å and 1 Mg at 1.98 to 2.11 Å", "O2 and O9": "2 Co at 1.82 Å (100 to 101° apart) and 1 Zn at 2.08 to 2.09 Å", "O3 and O5": "3 Co at 1.83 to 1.90 Å", "O4, O7 and O10": "2 Zn at 1.88 to 2.14 Å and 2 Co at 1.87 to 1.93 Å", "O6": "3 Co (1 at 1.93 and 2 at 1.94 Å) and 1 Zn at 1.93 Å", "O8": "3 Co (1 at 1.93 and 2 at 1.94 Å) and 1 Mg at 2.01 Å"}, "shortest_distances_of_other_pairs_Å": {"Mg–Co": 2.58, "Co–Co": 2.79, "Zn–Zn": 2.85, "Zn–Co": 2.95, "Mg–Zn": 3.18}, "lowest_mixture_of_other_formulas": [{"formula": "ZnCo2O4", "space_group": "Fd-3m", "share_of_atoms": 0.778, "formation_energy_eV_per_atom": -1.439, "structure_is_from": "the Materials Project"}, {"formula": "MgO", "space_group": "Fm-3m", "share_of_atoms": 0.074, "formation_energy_eV_per_atom": -3.047, "structure_is_from": "the Materials Project"}, {"formula": "ZnO", "space_group": "P6_3mc", "share_of_atoms": 0.074, "formation_energy_eV_per_atom": -1.71, "structure_is_from": "the Materials Project"}, {"formula": "O2", "share_of_atoms": 0.074}], "energy_above_that_mixture_meV_per_atom": 132}, "structure": {"cell": {"a": 9.798, "b": 5.76, "c": 10.543, "beta": 116.06}, "sites": [["Mg", "2a", -0.0012, 0, -0.0019], ["Zn", "2a", 0.0945, 0, 0.5274], ["Zn", "2a", 0.2844, 0, 0.93], ["Zn", "2a", 0.6009, 0, 0.1381], ["Zn", "2a", 0.7284, 0, 0.4385], ["Co", "2a", 0.1513, 0, 0.269], ["Co", "2a", 0.6965, 0, 0.7445], ["Co", "4b", 0.3924, 0.2464, 0.2531], ["Co", "4b", 0.4495, 0.2436, 0.7417], ["O", "2a", 0.0679, 0, 0.8475], ["O", "2a", 0.3293, 0, 0.6475], ["O", "2a", 0.3592, 0, 0.3548], ["O", "2a", 0.4084, 0, 0.1364], ["O", "2a", 0.5795, 0, 0.8476], ["O", "2a", 0.8177, 0, 0.6419], ["O", "2a", 0.8742, 0, 0.3638], ["O", "2a", 0.9345, 0, 0.1548], ["O", "4b", 0.0655, 0.2693, 0.6465], ["O", "4b", 0.1061, 0.2262, 0.3714], ["O", "4b", 0.1757, 0.2105, 0.142], ["O", "4b", 0.3458, 0.2751, 0.8571]], "relaxed_in": "r²SCAN+U (U = 2.3 eV on Co)", "before_relaxation": {"source": "a calculated one from the Alexandria database", "space_group": "Cm", "cell": {"a": 9.917, "b": 5.834, "c": 10.654, "beta": 115.9}, "sites": [["Mg", "2a", 0, 0, 0], ["Zn", "2a", 0.0964, 0, 0.5275], ["Zn", "2a", 0.2835, 0, 0.927], ["Zn", "2a", 0.6026, 0, 0.1387], ["Zn", "2a", 0.7202, 0, 0.4375], ["Co", "2a", 0.146, 0, 0.2654], ["Co", "2a", 0.6973, 0, 0.7446], ["Co", "4b", 0.3896, 0.2453, 0.2526], ["Co", "4b", 0.4503, 0.2437, 0.7418], ["O", "2a", 0.0674, 0, 0.8475], ["O", "2a", 0.3313, 0, 0.6486], ["O", "2a", 0.3591, 0, 0.3527], ["O", "2a", 0.4085, 0, 0.138], ["O", "2a", 0.5792, 0, 0.8462], ["O", "2a", 0.819, 0, 0.6423], ["O", "2a", 0.8676, 0, 0.3601], ["O", "2a", 0.929, 0, 0.1545], ["O", "4b", 0.0666, 0.2695, 0.6474], ["O", "4b", 0.1, 0.225, 0.3714], ["O", "4b", 0.1758, 0.2106, 0.1407], ["O", "4b", 0.3468, 0.2763, 0.8578]]}}, "notes_on_the_results": {"notes": ["Another state ties with parallel spins, which are shown by convention.", "Through its 6 O, Mg shares a face with 1 Co, edges with 3 Co, and corners with 5 Zn and 4 Co. Through its 3 to 6 O, each Zn shares edges with 0 to 3 Co, and corners with 0 to 3 Mg, 1 to 3 Zn (Zn–O–Zn 98 to 117°) and 6 to 9 Co. Through its 6 O, Co1 shares a face with 1 Mg, edges with 1 Zn and 4 Co, and corners with 4 Zn. Through their 6 O, Co2 and Co4 each share edges with 1 Mg and 4 Co, and corners with 5 Zn. Through its 6 O, Co3 shares edges with 1 Zn and 4 Co, and corners with 2 Mg and 5 Zn.", "No other structure of this formula was found to lie lower.", "The magnetic order is undecided, since the lowest states are too close to rank with confidence.", "Occupations of the d shells' natural orbitals, out of 1 for each spin, with U = 2.3 eV on Co: Co1, majority 1.00 × 2, 0.99, 0.55 × 2 and minority 0.99 × 2, 0.43, 0.40, 0.19; Co2, majority 1.00, 0.99 × 2, 0.51, 0.48 and minority 0.99 × 2, 0.49, 0.35, 0.32; Co3, 0.99 × 3, 0.33, 0.32 in both spins; Co4, majority 1.00, 0.99 × 2, 0.51, 0.48 and minority 0.99 × 2, 0.49, 0.35, 0.31.", "The electrons with a U may settle in several states, and this is the lowest that a search found in this cell.", "The band gap is indirect, from Γ to a point near k = (1, 0.34, −0.35). Both edges of the gap belong to the minority spin. The least direct gap within one spin lies at a point near k = (1, 0.35, −0.54). Here k is in the reciprocal axes of the conventional cell."]}, "run_times": {"relaxation_and_ground_state": ["The learned potential PET-OMat, first guess at the structure, which DFT may not use (27 atoms): 11 s on 4 vCPUs (AMD EPYC).", "r²SCAN+U single point, 51 runs (spin-polarised): from 25 s (27 atoms, 32 k-points) to 5.8 min (27 atoms, 405 k-points) on 16 vCPUs (AMD EPYC), summing to 77 min.", "r²SCAN+U single point, 3 runs (27 atoms, light settings): from 26 s to 38 s (both of those: 24 k-points, spin-polarised) on 4 vCPUs (AMD EPYC), summing to 94 s.", "r²SCAN+U search for the lowest filling of the orbitals, 3 runs (27 atoms, 15 k-points, spin-polarised, light settings): 1.7 to 80 min each on 4 vCPUs (AMD EPYC), summing to 1.8 h.", "r²SCAN+U single point, 3 runs (27 atoms, spin-polarised): from 86 s to 4.3 min (both of those: 48 k-points) on 16 vCPUs (AMD EPYC), summing to 9.9 min.", "r²SCAN+U relaxation, 3 runs (27 atoms, spin-polarised): from 73 s (75 k-points, 8 steps) to 9.0 min (120 k-points, 21 steps) on 16 vCPUs (AMD EPYC), summing to 15 min.", "r²SCAN+U single point with band energies, 3 runs (27 atoms, 196 k-points, spin-polarised): from 68 s (bands at 21 k-points) to 1.9 min (bands at 164 k-points) on 16 vCPUs (AMD EPYC), summing to 4.2 min.", "Together these used 36 vCPU-hours."]}}